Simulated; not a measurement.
{"formula": "C8H10Cl2O4Pb2", "space_group": "P2_1/c", "property": "orbital make-up of the electronic states", "method": {"name": "r²SCAN+rVV10, with Löwdin's projections of the states", "program": "our DFT code", "known_error": "In our tests on 61 crystals, our DFT code and VASP agreed within 0.05 eV on a centre and 1 point on a share nine times in ten, but another choice of orbitals often changes a share by 10 to 60% of itself, and typically moves a centre by 0.1 eV, or by 0.3 for an early metal's d and 0.7 for a metal's p."}, "notes": ["Our DFT code projects the states on free atoms' orbitals, made orthogonal by Löwdin's method, and our own script averages over energy, so counts and shares are approximate.", "A shell's centre is the mean energy of the middle 80% of its filled states, over all its element's atoms, and its marks are the means around their 10% and 90% points. Its count includes its share of the bonds, so a formally empty shell has one too.", "What a shell has below the lowest energy that is counted, as in the 2s bands of N, O and F, is left out, so its count can be short.", "Energies are from the valence-band top, and states are counted down to −12 eV, or −17 for Pb 6s. A shell may have gaps between its marks, so its centre is a mean and needn't be a level. Weight in a distant band can pull a mark far out, and the centre too.", "The shares of the highest filled and the lowest empty state are means over any states that are degenerate with them. Those within 0.3 eV can differ, since a flatter band nearby can outweigh that state.", "The rest of the states lies in shells that aren't named, such as most elements' outer s, or in no orbital, as between the atoms.", "These states are calculated without spin–orbit coupling, which would split Pb 6p.", "The remaining notes are on the crystal's structure and ground state.", "The gap in r²SCAN+rVV10 is typically 20 to 30% too narrow, by our tests.", "With spin–orbit coupling a gap in r²SCAN+rVV10 is usually too narrow, so it needn't be nearer the real one than the gap without."], "structure": {"cell": {"a": 9.737, "b": 8.886, "c": 6.57, "beta": 96.23}, "sites": [["Pb", "4e", 0.0629, 0.1234, 0.2559], ["H", "4e", 0.2901, 0.579, 0.6533], ["H", "4e", 0.3567, 0.6049, 0.3072], ["H", "4e", 0.3726, 0.099, 0.1817], ["H", "4e", 0.4801, 0.0995, 0.6444], ["H", "4e", 0.4897, 0.2053, 0.8715], ["C", "4e", 0.2294, 0.0841, 0.7961], ["C", "4e", 0.3632, 0.0079, 0.8776], ["C", "4e", 0.3765, 0.5123, 0.6101], ["C", "4e", 0.4888, 0.0901, 0.8111], ["O", "4e", 0.1212, 0.0637, 0.8892], ["O", "4e", 0.226, 0.1673, 0.6409], ["Cl", "4e", 0.1353, 0.679, 0.9631]], "relaxed_in": "r²SCAN+rVV10", "starting_structure": "a measured one from the Crystallography Open Database"}, "values": {"filled_shells": {"Pb 6s": {"electrons_per_atom": 2.0, "centre_eV": -5.44, "lower_mark_eV": -8.1, "upper_mark_eV": -0.5}, "Pb 6p": {"electrons_per_atom": 0.9, "centre_eV": -3.17, "lower_mark_eV": -7.0, "upper_mark_eV": -1.3}, "H 1s": {"electrons_per_atom": 0.7, "centre_eV": -4.3, "lower_mark_eV": -9.2, "upper_mark_eV": -1.5}, "C 2p": {"electrons_per_atom": 2.7, "centre_eV": -4.36, "lower_mark_eV": -8.5, "upper_mark_eV": -1.4}, "O 2p": {"electrons_per_atom": 4.7, "centre_eV": -3.25, "lower_mark_eV": -7.3, "upper_mark_eV": -0.6}, "Cl 3p": {"electrons_per_atom": 5.5, "centre_eV": -1.61, "lower_mark_eV": -3.3, "upper_mark_eV": -0.6}}, "shares_within_0.3_eV_of_the_valence_band_top_percent": {"O 2p": 44, "Cl 3p": 30, "Pb 6s": 14, "C 2p": 8, "H 1s": 1, "Pb 6p": 1, "the rest": 2}, "shares_within_0.3_eV_of_the_conduction_band_bottom_percent": {"Pb 6p": 44, "C 2p": 33, "O 2p": 11, "H 1s": 3, "Cl 3p": 3, "the rest": 7}, "shares_of_the_highest_filled_state_percent": {"O 2p": 41, "Cl 3p": 37, "Pb 6s": 16, "C 2p": 4, "Pb 6p": 1, "the rest": 1}, "shares_of_the_lowest_empty_state_percent": {"Pb 6p": 60, "C 2p": 18, "O 2p": 7, "H 1s": 2, "Cl 3p": 2, "the rest": 10}}, "ground_state": {"method": "r²SCAN+rVV10", "program": "our DFT code", "energy_above_hull_meV_per_atom": 88, "magnetic_order": "none"}, "run_times": {"this_property": ["Our DFT code, r²SCAN+rVV10 single point with density of states (52 atoms, 36 k-points, 378-point k-mesh for the density of states): 96 s on 16 vCPUs (AMD EPYC)."]}}